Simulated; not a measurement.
{"material": "amorphous SiO₂/largely crystalline HfO₂ with an oxide layer of 75% Ho and 25% Ba", "family": "dipole layers between amorphous silica and largely crystalline hafnia", "design": {"dopant": "Ba", "codopant": "Ho", "share": 75}, "added_cations_1e14_per_cm2": {"Ba": 1.81, "Ho": 5.44}, "method": "Learned potentials made this structure. NEP89 quenched the two films, and PET-MAD relaxed them, and then, with every mass set to 25 u, melted the middle of the stack at 5000 K, held it at 3200 K for 4.5 ps, cooled it to 1400 K in 9 ps and then to 100 K, and relaxed it. r²SCAN in our DFT code at 500 eV (PAW, Γ point, dipole correction) then relaxed it for up to 12 steps, towards 0.12 eV/Å. Atoms tagged 0 stayed where the potentials put them, and those tagged 2 moved as one body. The undoped stacks' and crystalline oxides' values were calculated beforehand in our DFT code, with the same PAW files. A threshold shift is the vacuum step of a blank, which is the same stack with a layer of HfO₂, less this stack's. The learned potential is poor for open 4f shells, so it melted Y in place of Ho, and only the DFT relaxation tells the two apart. There Ho is trivalent, with its 4f electrons held in the core, so their levels are left out of the gap.", "check_against_measurements": "This method missed its check: for six elements, differences between mean shifts were 0.32 V off, where 0.25 was allowed and predicting no change gives 0.44. That supports a large change's direction, and not its size. The other quantities are unchecked. No measured shift was compared for Ba. No measured shift was compared for Ho.", "limits": "There is no silicon channel, gate metal or fixed charge, and the layer was put at the interface by hand. The potentials have no explicit long-range electrostatics. PET-MAD's energies favour large dipoles more than r²SCAN's do, so it probably exaggerates differences between layers. The slab's free faces can set its gap. The melt's height is fixed by an assumed volume for each oxide, which the added thickness mostly repeats.", "note": "This is one small glass. Its step scatters from glass to glass by 0.6 to 1.2 V, depending on the layer, so only the mean of many is a prediction. A state's shares are as our DFT code divides it among the atoms, and another division would give other shares.", "caution": "Some of these results are doubtful; see the notes after them.", "zero_of_the_shifts": "The blank only adds HfO₂ to HfO₂, which should shift nothing, yet its vacuum step lies 0.26 ± 0.05 V from that of the stack with no layer, for an unknown cause. So the zero of these shifts is unsure by about that much, and those from the blank were mostly more negative than the measured ones.", "threshold_shift_of_all_cells_V": {"mean": -0.553, "standard_error": 0.078, "cells": 128, "mean_from_the_stack_with_no_layer": -0.289}, "r2SCAN": {"vacuum_step_hafnia_less_silica_eV": -0.277, "slab_gap_eV": 4.164, "highest_filled_state_shares": {"O": 0.95, "Si": 0.0, "Hf": 0.04, "Ba": 0.0, "Ho": 0.0}, "lowest_empty_state_shares": {"O": 0.63, "Si": 0.1, "Hf": 0.03, "Ba": 0.04, "Ho": 0.19}, "threshold_shift_V": -1.4, "largest_force_left_eV_per_angstrom": 0.179, "dopants": {"Ba": {"effective_coordination_number": 5.05, "oxygen_bond_angstrom": 2.749, "share_of_its_oxygens_on_Si": 0.77, "share_of_its_oxygens_on_Hf": 0.08}, "Ho": {"effective_coordination_number": 4.49, "oxygen_bond_angstrom": 2.201, "share_of_its_oxygens_on_Si": 0.24, "share_of_its_oxygens_on_Hf": 0.67}}, "Si_O_Si_bridges": 45, "oxygens_on_one_Si": 6, "O_O_bonds": 0}, "structure_from_the_learned_potentials": {"cell_angstrom": [10.5, 10.5, 29.0], "elements": "O O O O Si O O Si Si Si O O Si O O O O Si Si O O O O O Si Si O Si O O O O O Si Si Si O Si Si Si Si O O O O O O Si O O O O O O O O O O Si Si Si O O Si O O Si O O O Si O O O Hf O O Hf O O O Hf O O Hf O Hf Hf O O O O Hf Hf Hf O O O Hf Hf O O O O O O O Hf Hf Hf Hf O O Hf Hf O O O O Hf O O Hf Hf O Hf O Hf O O O Hf O O O O O O Hf O O O O O O Ba O O O Ho Ho O Ho O Ho O O O O Ba Ho Ho O", "tags": "0100101111100111011011101001101010000000011100100110101000010000011011102121121212222122211211122112222222111111122211111211211212121212222212111111111111111111111", "positions_angstrom": [[6.782, 2.084, 7.355], [6.895, 7.658, 10.51], [2.41, 1.189, 8.152], [6.141, 0.869, 5.116], [1.34, 1.179, 12.32], [6.708, 7.78, 6.384], [7.374, 3.784, 13.933], [9.565, 2.382, 10.983], [10.219, 5.054, 9.643], [6.415, 8.243, 12.025], [2.504, 2.236, 12.684], [4.824, 8.987, 5.236], [7.979, 6.825, 6.802], [5.082, 1.778, 12.07], [4.479, 5.974, 10.112], [10.25, 3.471, 10.036], [10.348, 5.186, 8.037], [2.559, 0.348, 9.562], [8.323, 7.19, 9.785], [9.706, 1.882, 7.758], [1.555, 0.806, 10.724], [7.796, 8.1, 12.965], [9.391, 7.767, 10.954], [5.014, 4.557, 7.552], [5.355, 0.598, 10.981], [10.426, 5.354, 6.422], [1.465, 5.712, 5.97], [7.696, 4.316, 12.444], [2.151, 9.3, 9.19], [2.702, 5.34, 8.248], [8.652, 5.599, 9.868], [10.083, 3.88, 5.865], [7.484, 9.768, 18.059], [9.359, 0.531, 8.592], [7.016, 2.098, 5.742], [4.957, 0.007, 5.844], [5.346, 5.989, 5.294], [6.513, 0.741, 8.212], [1.21, 9.049, 7.876], [5.143, 7.518, 5.904], [9.977, 2.309, 6.211], [0.814, 5.831, 10.479], [10.422, 7.377, 13.476], [8.219, 3.021, 11.607], [9.336, 6.486, 5.926], [7.905, 10.429, 8.231], [3.973, 0.127, 10.296], [2.366, 6.455, 7.121], [0.948, 1.643, 5.876], [6.099, 9.882, 11.78], [6.214, 1.139, 9.742], [7.331, 5.355, 6.991], [8.67, 5.621, 12.631], [8.602, 1.874, 5.402], [4.427, 3.64, 9.893], [1.222, 7.476, 7.666], [6.362, 3.542, 5.342], [3.753, 7.246, 6.767], [2.174, 0.802, 6.556], [4.905, 4.7, 11.096], [5.979, 4.816, 6.272], [10.334, 9.829, 8.151], [5.356, 10.391, 7.441], [4.13, 4.898, 8.869], [1.809, 9.721, 6.528], [10.429, 1.983, 12.3], [3.997, 2.748, 12.897], [3.577, 0.885, 5.736], [9.311, 1.005, 10.141], [4.014, 4.31, 12.382], [9.135, 7.208, 12.529], [8.545, 7.534, 8.122], [7.659, 5.626, 22.058], [9.347, 4.318, 19.96], [2.407, 6.745, 22.355], [2.367, 6.992, 20.103], [0.551, 1.757, 18.269], [9.409, 1.493, 22.356], [5.903, 9.572, 20.014], [7.657, 8.152, 21.866], [5.993, 4.356, 19.883], [4.157, 4.161, 23.455], [4.149, 2.905, 21.872], [5.908, 8.118, 23.818], [2.407, 1.496, 22.356], [7.65, 7.16, 18.268], [5.909, 6.744, 22.35], [4.156, 9.41, 23.453], [2.41, 5.311, 23.884], [9.405, 1.769, 20.242], [0.885, 9.738, 18.006], [0.654, 8.151, 21.868], [7.597, 8.508, 19.792], [2.402, 0.545, 18.569], [4.225, 3.292, 19.841], [5.91, 5.31, 23.878], [0.655, 2.902, 21.874], [4.036, 1.908, 18.46], [5.876, 0.635, 18.387], [5.908, 1.494, 22.354], [9.408, 2.866, 23.826], [2.405, 8.118, 23.824], [5.907, 0.058, 23.881], [2.408, 0.06, 23.882], [4.157, 0.379, 22.062], [7.657, 2.902, 21.87], [7.707, 4.569, 17.961], [9.46, 5.779, 18.507], [7.723, 3.103, 19.714], [0.605, 3.128, 19.747], [4.165, 8.468, 19.718], [4.177, 7.08, 18.175], [9.435, 9.521, 19.73], [0.657, 9.407, 23.453], [7.658, 9.406, 23.451], [9.408, 0.056, 23.883], [2.448, 4.276, 19.855], [2.411, 9.536, 20.028], [5.892, 7.026, 20.167], [9.447, 0.437, 18.264], [9.51, 7.006, 20.146], [7.658, 0.377, 22.064], [2.441, 5.686, 18.339], [5.876, 5.854, 18.438], [9.407, 8.115, 23.821], [0.744, 8.381, 19.648], [0.711, 7.076, 17.996], [7.659, 4.16, 23.451], [5.964, 1.801, 20.143], [9.407, 5.309, 23.88], [0.593, 4.579, 18.205], [0.658, 4.158, 23.457], [2.288, 1.762, 20.255], [5.907, 2.869, 23.822], [2.467, 1.079, 16.464], [0.658, 0.375, 22.063], [0.66, 5.624, 22.064], [2.406, 2.869, 23.828], [9.41, 6.743, 22.351], [4.149, 8.154, 21.868], [9.211, 6.297, 16.234], [4.157, 5.628, 22.063], [4.27, 4.492, 18.032], [2.382, 8.287, 15.291], [1.32, 10.472, 13.348], [6.688, 1.026, 14.433], [7.854, 1.77, 18.212], [6.124, 9.068, 15.435], [6.41, 4.814, 11.583], [1.204, 10.146, 15.548], [0.89, 6.724, 15.635], [5.72, 1.595, 16.604], [7.643, 4.876, 15.798], [6.043, 6.184, 16.217], [4.618, 7.649, 15.196], [5.169, 7.635, 12.851], [2.416, 5.443, 16.277], [4.505, 2.672, 14.386], [4.168, 9.903, 18.205], [1.937, 7.611, 11.516], [7.916, 8.432, 16.368], [3.867, 2.763, 16.432], [9.455, 10.122, 16.256]]}, "structure_after_r2SCAN": {"cell_angstrom": [10.5, 10.5, 29.0], "elements": "O O O O Si O O Si Si Si O O Si O O O O Si Si O O O O O Si Si O Si O O O O O Si Si Si O Si Si Si Si O O O O O O Si O O O O O O O O O O Si Si Si O O Si O O Si O O O Si O O O Hf O O Hf O O O Hf O O Hf O Hf Hf O O O O Hf Hf Hf O O O Hf Hf O O O O O O O Hf Hf Hf Hf O O Hf Hf O O O O Hf O O Hf Hf O Hf O Hf O O O Hf O O O O O O Hf O O O O O O Ba O O O Ho Ho O Ho O Ho O O O O Ba Ho Ho O", "tags": "0100101111100111011011101001101010000000011100100110101000010000011011102121121212222122211211122112222222111111122211111211211212121212222212111111111111111111111", "positions_angstrom": [[6.782, 2.084, 7.355], [6.845, 7.589, 10.447], [2.41, 1.189, 8.152], [6.141, 0.869, 5.116], [1.404, 1.239, 12.263], [6.708, 7.78, 6.384], [7.615, 3.5, 13.679], [9.705, 2.432, 10.882], [10.294, 5.122, 9.652], [6.337, 8.171, 11.953], [2.519, 2.166, 13.01], [4.824, 8.987, 5.236], [7.979, 6.825, 6.802], [4.926, 1.695, 11.946], [4.505, 5.968, 10.083], [10.467, 3.531, 10.011], [10.348, 5.186, 8.037], [2.601, 0.358, 9.544], [8.296, 7.165, 9.752], [9.706, 1.882, 7.758], [1.802, 1.147, 10.675], [7.711, 8.017, 12.926], [9.31, 7.811, 10.895], [5.014, 4.557, 7.552], [5.321, 0.511, 10.922], [10.426, 5.354, 6.422], [1.465, 5.712, 5.97], [7.75, 4.229, 12.259], [2.056, 9.341, 9.243], [2.702, 5.34, 8.248], [8.683, 5.585, 9.857], [10.083, 3.88, 5.865], [7.521, 9.671, 17.564], [9.359, 0.531, 8.592], [7.016, 2.098, 5.742], [4.957, 0.007, 5.844], [5.346, 5.989, 5.294], [6.513, 0.741, 8.212], [1.21, 9.049, 7.876], [5.143, 7.518, 5.904], [9.977, 2.309, 6.211], [0.818, 5.993, 10.475], [10.366, 7.417, 13.34], [8.28, 3.072, 11.267], [9.336, 6.486, 5.926], [7.905, 10.429, 8.231], [4.016, -0.073, 10.187], [2.366, 6.455, 7.121], [0.948, 1.643, 5.876], [6.103, 9.833, 11.732], [6.203, 1.128, 9.734], [7.331, 5.355, 6.991], [8.624, 5.595, 12.568], [8.602, 1.874, 5.402], [4.43, 3.619, 9.839], [1.222, 7.476, 7.666], [6.362, 3.542, 5.342], [3.753, 7.246, 6.767], [2.174, 0.802, 6.556], [4.863, 4.678, 11.062], [5.979, 4.816, 6.272], [10.334, 9.829, 8.151], [5.356, 10.391, 7.441], [4.13, 4.898, 8.869], [1.809, 9.721, 6.528], [10.499, 2.065, 12.257], [4.006, 2.758, 12.828], [3.577, 0.885, 5.736], [9.452, 1.005, 10.128], [3.827, 4.271, 12.214], [9.078, 7.194, 12.426], [8.545, 7.534, 8.122], [7.686, 5.534, 21.507], [9.38, 4.21, 19.412], [2.434, 6.653, 21.803], [2.437, 6.89, 19.543], [0.559, 1.661, 17.701], [9.436, 1.401, 21.805], [5.905, 9.471, 19.494], [7.684, 8.06, 21.315], [6.039, 4.266, 19.38], [4.184, 4.069, 22.903], [4.176, 2.812, 21.32], [5.934, 8.025, 23.266], [2.434, 1.404, 21.805], [7.69, 7.064, 17.759], [5.936, 6.651, 21.798], [4.183, 9.318, 22.901], [2.437, 5.219, 23.333], [9.419, 1.659, 19.672], [0.877, 9.629, 17.477], [0.681, 8.059, 21.317], [7.623, 8.419, 19.264], [2.413, 0.431, 18.051], [4.281, 3.202, 19.322], [5.937, 5.217, 23.327], [0.682, 2.81, 21.322], [4.046, 1.775, 17.998], [5.879, 0.493, 17.888], [5.935, 1.402, 21.803], [9.435, 2.774, 23.275], [2.432, 8.026, 23.273], [5.934, -0.034, 23.33], [2.435, -0.032, 23.331], [4.184, 0.287, 21.511], [7.684, 2.81, 21.319], [7.713, 4.471, 17.461], [9.489, 5.681, 17.999], [7.749, 3.002, 19.17], [0.637, 3.018, 19.194], [4.179, 8.359, 19.174], [4.228, 7.022, 17.546], [9.464, 9.425, 19.214], [0.684, 9.315, 22.902], [7.685, 9.314, 22.9], [9.435, -0.036, 23.332], [2.48, 4.154, 19.326], [2.425, 9.428, 19.5], [5.89, 6.934, 19.612], [9.439, 0.357, 17.759], [9.547, 6.915, 19.614], [7.685, 0.285, 21.513], [2.478, 5.568, 17.844], [5.927, 5.744, 17.923], [9.434, 8.023, 23.269], [0.754, 8.291, 19.128], [0.745, 6.978, 17.49], [7.686, 4.068, 22.9], [6.005, 1.71, 19.605], [9.433, 5.217, 23.329], [0.641, 4.488, 17.656], [0.685, 4.066, 22.906], [2.26, 1.646, 19.713], [5.933, 2.777, 23.271], [2.492, 0.933, 15.968], [0.685, 0.283, 21.512], [0.686, 5.532, 21.513], [2.433, 2.776, 23.277], [9.436, 6.651, 21.8], [4.176, 8.062, 21.317], [9.24, 6.19, 15.803], [4.183, 5.536, 21.512], [4.308, 4.393, 17.536], [2.304, 8.184, 14.852], [1.3, 10.321, 12.962], [6.886, 0.916, 14.155], [7.859, 1.684, 17.64], [6.066, 8.978, 15.159], [6.346, 4.717, 11.612], [1.145, 10.006, 15.16], [0.883, 6.594, 15.257], [5.646, 1.413, 16.136], [7.68, 4.827, 15.346], [6.094, 6.11, 15.766], [4.508, 7.584, 15.164], [5.042, 7.56, 12.664], [2.519, 5.406, 15.789], [4.822, 2.918, 14.152], [4.169, 9.766, 17.659], [2.051, 7.767, 11.691], [7.906, 8.319, 15.856], [3.856, 2.631, 16.008], [9.406, 10.045, 15.733]]}, "notes_on_the_results": {"known_limit": "Where our DFT code holds a lanthanide's 4f shell in the core, it uses pslibrary's PAW files with an added f projector. That projector was set by agreement with VASP, so a repeat in VASP isn't wholly independent. "}, "run_times": ["melt and quench of 2 cells with the learned potential PET-MAD, 64 runs (163 atoms): 2,783 to 5,676 s each on 4 vCPUs (AMD EPYC, Intel Xeon).", "r²SCAN relaxation in our DFT code, 128 runs (163 atoms): 131 to 1,271 s each on 16 vCPUs (AMD EPYC, Intel Xeon).", "HSE06 single point in our DFT code, 4 runs (163 atoms): 660 to 1,453 s each on 16 vCPUs (Intel Xeon)."]}